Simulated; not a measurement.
{"formula": "La5Rh2In", "space_group": "I4/mcm", "property": "plasma frequency and Fermi velocity", "method": {"name": "r²SCAN", "program": "The DFT code and BoltzTraP2 26.3.1", "known_error": "In our tests on 28 metals, its plasma frequencies missed the measured ones by 13% in the median and were mostly too high, most of all in the magnets Fe and FeSn, at 1.7 and 2.6 times the measured."}, "notes": ["BoltzTraP2 interpolated the bands from 301 irreducible k-points. The sums over the Fermi surface are at 300 K, without spin–orbit coupling. The plasma frequency is Drude's, unscreened. All electrons are taken to have one mean free path λ, which isn't calculated. Correlations that make electrons heavier are left out.", "These are the figures of the magnetic order that is given, and can change much with that order."], "caution": "The crystal's structure or ground state is in some doubt; see the notes after the results.", "structure": {"cell": {"a": 8.118, "c": 14.273}, "sites": [["La", "4c", 0, 0, 0], ["La", "16l", 0.1613, 0.6613, 0.1328], ["Rh", "8h", 0.3602, 0.8602, 0], ["In", "4a", 0, 0, 0.25]], "relaxed_in": "r²SCAN", "starting_structure": "a calculated one from the Alexandria database"}, "values": {"plasma_frequency_eV": 2.34, "rms_fermi_velocity_1e5_m_per_s": 2.77, "resistivity_times_mean_free_path_1e-16_ohm_m2": 27.4, "lowest_plasma_frequency_eV": 1.86, "highest_plasma_frequency_eV": 2.54, "resistivity_times_mean_free_path_along_best_axis_1e-16_ohm_m2": 23.7, "resistivity_times_mean_free_path_along_worst_axis_1e-16_ohm_m2": 39.9, "spin_polarisation_of_current_percent": -3}, "ground_state": {"method": "r²SCAN", "program": "dft", "energy_above_hull_meV_per_atom": 14, "magnetic_order": "ferromagnetic"}, "notes_on_the_results": {"notes": ["The plasma frequency is 2.54 eV in the ab plane and 1.86 along c, with a root mean square of 2.34.", "The resistivity times λ is 23.7 × 10⁻¹⁶ Ω m² in the ab plane and 39.9 along c, with a harmonic mean of 27.4.", "The mean plasma frequency is 1.63 eV for the majority spin and 1.68 eV for the minority spin, which add in squares. In these sums the two spins have 0.36 and 0.44 states per eV and atom, with root-mean-square velocities of 2.89 and 2.68 × 10⁵ m/s. With one relaxation time, the current's spin polarisation is 3%, in favour of the minority spin.", "The remaining notes are on the crystal's structure and ground state.", "DFT often gives a metal weak moments that the real one lacks, so this one's may not be real."]}, "run_times": {"this_property": ["r²SCAN single point with band energies, 7 runs (16 atoms, 200 k-points, spin-polarised): from 42 s (bands at 27 k-points) to 3.2 min (bands at 301 k-points) on 16 vCPUs, summing to 14 min.", "BoltzTraP2, band interpolation and Boltzmann transport, 4 runs (16 atoms, 19 bands): from 5 s (148 irreducible k-points) to 6 s (50 irreducible k-points) on 4 vCPUs, summing to 22 s.", "Together these used 3.6 vCPU-hours."]}}